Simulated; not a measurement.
{"formula": "CdCO3", "space_group": "R-3c", "property": "relaxed structure and ground state", "method": {"name": "PBEsol", "program": "VASP 6.6.1", "in_general": "The crystal is relaxed with density functional theory in VASP, a plane-wave PAW code, using PBEsol, a GGA functional, with spin. DFT starts from a learned potential's guess (PET-MAD or PET-OMat) where that lies near the starting structure, and from the starting structure too where the guess goes far. A few collinear magnetic orders are tried wherever a moment survives, and the relaxation keeps the starting symmetry unless such an order lowers it. All this is at 0 K, for perfectly ordered crystals, without zero-point energy, spin–orbit coupling, a Hubbard U or long-range dispersion forces. VASP gives the energies, forces and stresses, and our own optimiser moves the atoms and the cell, with the stress corrected for the finite cutoff."}, "values": {"volume_Å3_per_atom": 11.41, "density_g_per_cm3": 5.02, "formation_energy_eV_per_atom": -1.413, "band_gap_eV": 2.79, "least_direct_gap_eV": 3.72, "magnetic_order": "none"}, "structure": {"cell": {"a": 4.941, "c": 16.193}, "sites": [["Cd", "6b", 0, 0, 0], ["C", "6a", 0, 0, 0.25], ["O", "18e", 0.2614, 0, 0.25]], "relaxed_in": "PBEsol", "starting_structure": "a measured one from the Crystallography Open Database", "before_relaxation": {"space_group": "R-3c", "cell": {"a": 4.92, "c": 16.298}, "sites": [["Cd", "6b", 0, 0, 0], ["C", "6a", 0, 0, 0.25], ["O", "18e", 0.2614, 0, 0.25]]}}, "measured": ["Measured at an unlisted temperature: a = 4.920 Å and c = 16.298 Å (American Mineralogist 46, 1283, 1961; COD 9000100). The relaxed volume is 0.2% larger. In the measured cell, the relaxed fractional coordinates put every atom within 0.01 Å of its measured place."], "notes_on_the_results": {"notes": ["Relaxed CdCO₃: space group R-3c, 10 atoms in the primitive cell, 11.41 Å³ per atom, 5.02 g/cm³", "Neighbours: Cd has 6 O at 2.29 Å [CdO₆ octahedron]. C has 3 O at 1.29 Å. O has 1 C at 1.29 Å and 2 Cd at 2.29 Å. The shortest Cd–Cd distance is 3.93 Å.", "Formation energy: −1.413 eV per atom, from hcp Cd (space group P6_3/mmc), graphite (space group P6_3/mmc) and O₂ molecules.", "Magnetism: no moments survive from a start with parallel spins.", "Band gap (PBEsol): 2.79 eV, indirect, from the zone-boundary point k = (0, 0.5, 1) to Γ. The least direct gap is 3.72 eV, at Γ. Here k is in the reciprocal axes of the conventional cell."]}, "run_times": {"this_calculation": ["VASP, PBEsol single point, 2 runs (10 atoms): 19 s (50 k-points, spin-polarised, light settings) and 19 s (196 k-points) on 16 vCPUs.", "The learned potential PET-OMat, finite-difference Hessian to precondition DFT's relaxation (10 atoms): 5 s on 4 vCPUs (AMD EPYC).", "VASP, PBEsol relaxation (10 atoms, 50 k-points, 4 steps): 42 s on 16 vCPUs (Intel Xeon).", "VASP, PBEsol single point with band energies (10 atoms, 108 k-points, bands at 130 k-points): 56 s on 16 vCPUs (Intel Xeon).", "Together these used 37 vCPU-minutes."]}}